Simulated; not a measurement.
{"pair": "B–Cs", "atomic_numbers": [5, 55], "series": ["Short-range repulsion between B and another atom", "Short-range repulsion between Cs and another atom"], "about": "The energy of two neutral atoms as they're pushed together, over that of the separate atoms in the same method. It sets how an ion scatters and slows in plasma etching, sputtering and implantation. Each value is that of the lowest electronic state found with the nuclei at rest. A real collision can be too fast to stay in that state, and can eject electrons, and in a solid the neighbours change the last few eV.", "method": "All-electron calculations in PySCF, spin-unrestricted, with scalar relativity (spin-free X2C), Gaussian nuclei, density fitting and no spin–orbit coupling. The basis is Dyall's uncontracted all-electron triple-zeta one, to which we added even-tempered diffuse functions, and d and f functions in its gaps. It has no counterpoise correction. Of the functionals, r²SCAN is the main one, and only ωB97M-V has a term for dispersion.", "search": "At each distance r²SCAN searched the spins and the numbers of filled σ, π, δ and φ orbitals, in the like double-zeta basis, with real orbitals and the symmetry C2v. It moved one electron at a time, tried the neighbouring distances' configurations and orbitals, and tried opposite spins on the two atoms. The other methods ranked up to twelve of its configurations within 2 eV of its lowest, in that basis. Its own lowest few and each of theirs were then run in the triple-zeta basis, where each method gives its lowest. They all start from r²SCAN's orbitals, so they can miss a state that it puts higher or lacks, as where Hartree–Fock would part the two spins further, or slide into another of the same symmetry. No solution's stability was tested, so one may be a saddle point, and too high. For each free atom, up to eight within 2 eV were run in every method. A d-block atom was also run from every high-spin filling of its s and d orbitals, and of their hybrids. Under about 100 eV, Hartree–Fock then made a like search of its own for the pair, and gives the lower of its two results. MP2 and CCSD(T) weren't run on that search's states.", "correlated_methods": "CCSD(T) is unrestricted MP2 in the triple-zeta basis, plus the difference between CCSD(T) and MP2 in the double-zeta one, without its highest empty orbitals. For the pair it's the lowest over the configurations that are lowest in r²SCAN, ωB97M-V or MP2. A run with an amplitude over 0.6 has broken down, and isn't counted, for the pair or for an atom. CCSD(T) also needs the same Hartree–Fock determinant in both bases. So under 100 eV it isn't given where a jump in the difference between their MP2 correlation energies suggests otherwise, as at about 0.2% of points. MP2 and CCSD(T) correlate the outer 32 of the 60 electrons, and are given only at distances where a gap still lies between those and the rest. In MP2 tests of four heavy pairs that freeze shallow shells, that raised the repulsion by up to 4% at 20 to 110 eV, and by up to 16% at a few eV.", "formulas": "ZBL, Kr–C and Molière aren't calculations of this pair. They're the general screened Coulomb formulas that simulators of sputtering and implantation use, with the last two on Firsov's screening length, as in SDTrimSP's manual (Mutzke et al., report IPP 2019-02).", "numerical_checks": "A sample of 89 pairs was searched again, about twice as widely. Atoms with open d shells are the hardest to search, and there is one such atom in 39 of those pairs, and two in 14. Of the sample's 1845 distances, the second search was over 0.05 eV lower at 5 (at worst by 0.08 eV, for Mg–La at 2.2 Å, or 4% of its energy of 2.11 eV), and the first at 4 (at worst by 0.12 eV, for Br–Zr at 2 Å, or 7.1% of its energy of -1.67 eV). At 24 test geometries of 12 pairs, a much finer grid, exact integrals on the same density, and dropping fewer nearly dependent functions each moved r²SCAN's repulsion by at most 0.004 eV, and at most 0.7%.", "lab_check": "This sort of pair hasn't been checked against measurements, which we have only for pairs of noble gases. Pairs of noble gases missed our check against 26 curves of 14 pairs, which were fitted to the scattering of fast beams between 1954 and 1974, and mostly come from one review (Leonas, Sov. Phys. Usp. 15, 266 (1973)). At the middles of those curves, from 0.4 to 78 eV, r²SCAN's closest approach is off by a mean 5.4% (the mark was 5%, the signed mean is +3.7% and the worst 13%), CCSD(T)'s by 5.4% and the ZBL formula's by 9.7%. In its changes between pairs, of a mean 0.61 Å, r²SCAN is off by 21% (the mark was a third), with the right sign in 219 of the 222 over 0.1 Å.", "doubts": ["Some of these results are doubtful; see the notes after them."], "free_atoms_in_r²SCAN": {"B": {"spin": 1, "highest_filled_level_eV": -4.58}, "Cs": {"spin": 1, "highest_filled_level_eV": -2.32}}, "energies_eV": [{"distance_Å": 0.15, "r²SCAN": 9031.8, "LDA": 9020.2, "PBE0": 9030.2, "ωB97M-V": 9032.7, "Hartree–Fock": 9044.5, "MP2": 9035.4, "CCSD(T)": 9036.9, "ZBL": 9170.2, "Kr–C": 8877.9, "Molière": 8522.5}, {"distance_Å": 0.2, "r²SCAN": 5258.4, "LDA": 5248.2, "PBE0": 5257.7, "ωB97M-V": 5259.7, "Hartree–Fock": 5273.2, "MP2": 5262.6, "CCSD(T)": 5264.3, "ZBL": 5271.0, "Kr–C": 5105.5, "Molière": 4945.5}, {"distance_Å": 0.25, "r²SCAN": 3273.6, "LDA": 3265.0, "PBE0": 3273.2, "ωB97M-V": 3274.6, "Hartree–Fock": 3286.4, "MP2": 3276.4, "CCSD(T)": 3278.0, "ZBL": 3290.4, "Kr–C": 3203.4, "Molière": 3161.1}, {"distance_Å": 0.3, "r²SCAN": 2161.3, "LDA": 2153.3, "PBE0": 2161.2, "ωB97M-V": 2162.3, "Hartree–Fock": 2173.0, "MP2": 2163.4, "CCSD(T)": 2165.0, "ZBL": 2171.2, "Kr–C": 2126.4, "Molière": 2156.7}, {"distance_Å": 0.35, "r²SCAN": 1508.3, "LDA": 1500.9, "PBE0": 1508.2, "ωB97M-V": 1509.5, "Hartree–Fock": 1518.2, "MP2": 1510.6, "CCSD(T)": 1511.6, "ZBL": 1492.6, "Kr–C": 1468.7, "Molière": 1540.5}, {"distance_Å": 0.4, "r²SCAN": 1097.5, "LDA": 1090.7, "PBE0": 1097.5, "ωB97M-V": 1098.9, "Hartree–Fock": 1107.4, "MP2": 1100.3, "CCSD(T)": 1101.1, "ZBL": 1059.5, "Kr–C": 1045.4, "Molière": 1137.3}, {"distance_Å": 0.45, "r²SCAN": 819.1, "LDA": 812.7, "PBE0": 819.1, "ωB97M-V": 820.4, "Hartree–Fock": 827.6, "MP2": 821.8, "CCSD(T)": 822.3, "ZBL": 771.8, "Kr–C": 762.0, "Molière": 860.1}, {"distance_Å": 0.5, "r²SCAN": 618.5, "LDA": 612.9, "PBE0": 618.6, "ωB97M-V": 619.8, "Hartree–Fock": 626.8, "MP2": 621.1, "CCSD(T)": 621.7, "ZBL": 574.3, "Kr–C": 566.6, "Molière": 662.4}, {"distance_Å": 0.6, "r²SCAN": 363.3, "LDA": 358.4, "PBE0": 363.6, "ωB97M-V": 364.6, "Hartree–Fock": 370.9, "MP2": 365.3, "CCSD(T)": 366.3, "ZBL": 334.6, "Kr–C": 328.5, "Molière": 408.2}, {"distance_Å": 0.7, "r²SCAN": 224.1, "LDA": 220.2, "PBE0": 224.3, "ωB97M-V": 225.0, "Hartree–Fock": 231.4, "MP2": 225.8, "CCSD(T)": 226.4, "ZBL": 205.2, "Kr–C": 200.2, "Molière": 260.4}, {"distance_Å": 0.8, "r²SCAN": 146.2, "LDA": 143.3, "PBE0": 146.5, "ωB97M-V": 147.2, "Hartree–Fock": 152.0, "MP2": 147.7, "CCSD(T)": 148.3, "ZBL": 130.8, "Kr–C": 126.8, "Molière": 170.1}, {"distance_Å": 0.9, "r²SCAN": 98.75, "LDA": 96.39, "PBE0": 98.97, "ωB97M-V": 99.57, "Hartree–Fock": 103.5, "MP2": 99.96, "CCSD(T)": 100.4, "ZBL": 85.9, "Kr–C": 82.78, "Molière": 113.0}, {"distance_Å": 1.0, "r²SCAN": 67.28, "LDA": 65.09, "PBE0": 67.38, "ωB97M-V": 67.86, "Hartree–Fock": 71.25, "MP2": 67.98, "CCSD(T)": 68.45, "ZBL": 57.76, "Kr–C": 55.29, "Molière": 76.06}, {"distance_Å": 1.1, "r²SCAN": 45.25, "LDA": 43.39, "PBE0": 45.3, "ωB97M-V": 45.72, "Hartree–Fock": 48.66, "MP2": 45.8, "CCSD(T)": 46.21, "ZBL": 39.62, "Kr–C": 37.6, "Molière": 51.72}, {"distance_Å": 1.2, "r²SCAN": 30.17, "LDA": 28.63, "PBE0": 30.21, "ωB97M-V": 30.59, "Hartree–Fock": 33.12, "MP2": 30.67, "CCSD(T)": 31.02, "ZBL": 27.64, "Kr–C": 25.94, "Molière": 35.46}, {"distance_Å": 1.3, "r²SCAN": 20.01, "LDA": 18.77, "PBE0": 20.08, "ωB97M-V": 20.43, "Hartree–Fock": 22.62, "MP2": 20.51, "CCSD(T)": 20.81, "ZBL": 19.59, "Kr–C": 18.1, "Molière": 24.49}, {"distance_Å": 1.4, "r²SCAN": 13.26, "LDA": 12.25, "PBE0": 13.35, "ωB97M-V": 13.7, "Hartree–Fock": 15.62, "MP2": 13.77, "CCSD(T)": 14.02, "ZBL": 14.07, "Kr–C": 12.74, "Molière": 17.01}, {"distance_Å": 1.5, "r²SCAN": 8.755, "LDA": 7.941, "PBE0": 8.879, "ωB97M-V": 9.239, "Hartree–Fock": 10.97, "MP2": 9.295, "CCSD(T)": 9.52, "ZBL": 10.24, "Kr–C": 9.038, "Molière": 11.87}, {"distance_Å": 1.6, "r²SCAN": 5.717, "LDA": 5.05, "PBE0": 5.865, "ωB97M-V": 6.248, "Hartree–Fock": 7.83, "MP2": 6.301, "CCSD(T)": 6.498, "ZBL": 7.538, "Kr–C": 6.45, "Molière": 8.327}, {"distance_Å": 1.8, "r²SCAN": 2.155, "LDA": 1.668, "PBE0": 2.327, "ωB97M-V": 2.727, "Hartree–Fock": 4.099, "MP2": 2.813, "CCSD(T)": 2.949, "ZBL": 4.22, "Kr–C": 3.332, "Molière": 4.142}, {"distance_Å": 2.0, "r²SCAN": 0.351, "LDA": -0.029, "PBE0": 0.519, "ωB97M-V": 0.866, "Hartree–Fock": 2.047, "MP2": 1.008, "CCSD(T)": 1.087, "ZBL": 2.453, "Kr–C": 1.747, "Molière": 2.086}, {"distance_Å": 2.2, "r²SCAN": -0.593, "LDA": -0.891, "PBE0": -0.434, "ωB97M-V": -0.174, "Hartree–Fock": 0.827, "MP2": 0.002, "CCSD(T)": 0.052, "ZBL": 1.472, "Kr–C": 0.926, "Molière": 1.061}, {"distance_Å": 2.4, "r²SCAN": -1.064, "LDA": -1.291, "PBE0": -0.911, "ωB97M-V": -0.733, "Hartree–Fock": 0.118, "MP2": -0.542, "CCSD(T)": -0.502, "ZBL": 0.907, "Kr–C": 0.495, "Molière": 0.544}], "closest_approach": {"about": "The turning point of a head-on collision with that energy in the centre-of-mass frame, by interpolating each method's energies.", "values": [{"energy_eV": 1, "distance_Å": {"r²SCAN": 1.912, "LDA": 1.864, "PBE0": 1.933, "ωB97M-V": 1.981, "Hartree–Fock": 2.166, "MP2": 2.001, "CCSD(T)": 2.013, "ZBL": 2.359, "Kr–C": 2.176, "Molière": 2.218}, "formulas'_errors_in_%_of_r²SCAN's_distance": {"ZBL": 23.4, "Kr–C": 13.8, "Molière": 16.0}, "of_the_methods_but_Hartree–Fock": {"spread_in_%_of_r²SCAN's_distance": 7.8, "against_ZBL": "all stop the atoms closer together"}}, {"energy_eV": 3, "distance_Å": {"r²SCAN": 1.738, "LDA": 1.704, "PBE0": 1.75, "ωB97M-V": 1.779, "Hartree–Fock": 1.894, "MP2": 1.785, "CCSD(T)": 1.796, "ZBL": 1.924, "Kr–C": 1.832, "Molière": 1.894}, "formulas'_errors_in_%_of_r²SCAN's_distance": {"ZBL": 10.7, "Kr–C": 5.4, "Molière": 8.9}, "of_the_methods_but_Hartree–Fock": {"spread_in_%_of_r²SCAN's_distance": 5.3, "against_ZBL": "all stop the atoms closer together"}}, {"energy_eV": 10, "distance_Å": {"r²SCAN": 1.468, "LDA": 1.447, "PBE0": 1.471, "ωB97M-V": 1.48, "Hartree–Fock": 1.527, "MP2": 1.481, "CCSD(T)": 1.487, "ZBL": 1.508, "Kr–C": 1.47, "Molière": 1.548}, "formulas'_errors_in_%_of_r²SCAN's_distance": {"ZBL": 2.7, "Kr–C": 0.2, "Molière": 5.5}, "of_the_methods_but_Hartree–Fock": {"spread_in_%_of_r²SCAN's_distance": 2.7, "against_ZBL": "all stop the atoms closer together"}}, {"energy_eV": 30, "distance_Å": {"r²SCAN": 1.201, "LDA": 1.189, "PBE0": 1.202, "ωB97M-V": 1.205, "Hartree–Fock": 1.226, "MP2": 1.205, "CCSD(T)": 1.208, "ZBL": 1.177, "Kr–C": 1.16, "Molière": 1.245}, "formulas'_errors_in_%_of_r²SCAN's_distance": {"ZBL": -2.0, "Kr–C": -3.4, "Molière": 3.6}, "of_the_methods_but_Hartree–Fock": {"spread_in_%_of_r²SCAN's_distance": 1.6, "against_ZBL": "all stop the atoms farther apart"}}, {"energy_eV": 100, "distance_Å": {"r²SCAN": 0.897, "LDA": 0.891, "PBE0": 0.897, "ωB97M-V": 0.899, "Hartree–Fock": 0.909, "MP2": 0.9, "CCSD(T)": 0.901, "ZBL": 0.863, "Kr–C": 0.855, "Molière": 0.931}, "formulas'_errors_in_%_of_r²SCAN's_distance": {"ZBL": -3.7, "Kr–C": -4.7, "Molière": 3.8}, "of_the_methods_but_Hartree–Fock": {"spread_in_%_of_r²SCAN's_distance": 1.2, "against_ZBL": "all stop the atoms farther apart"}}, {"energy_eV": 300, "distance_Å": {"r²SCAN": 0.638, "LDA": 0.635, "PBE0": 0.639, "ωB97M-V": 0.639, "Hartree–Fock": 0.644, "MP2": 0.64, "CCSD(T)": 0.64, "ZBL": 0.622, "Kr–C": 0.618, "Molière": 0.668}, "formulas'_errors_in_%_of_r²SCAN's_distance": {"ZBL": -2.6, "Kr–C": -3.2, "Molière": 4.6}, "of_the_methods_but_Hartree–Fock": {"spread_in_%_of_r²SCAN's_distance": 0.8, "against_ZBL": "all stop the atoms farther apart"}}, {"energy_eV": 1000, "distance_Å": {"r²SCAN": 0.4155, "LDA": 0.4144, "PBE0": 0.4155, "ωB97M-V": 0.4158, "Hartree–Fock": 0.4171, "MP2": 0.416, "CCSD(T)": 0.4161, "ZBL": 0.4089, "Kr–C": 0.4068, "Molière": 0.4226}, "formulas'_errors_in_%_of_r²SCAN's_distance": {"ZBL": -1.6, "Kr–C": -2.1, "Molière": 1.7}, "of_the_methods_but_Hartree–Fock": {"spread_in_%_of_r²SCAN's_distance": 0.4, "against_ZBL": "all stop the atoms farther apart"}}, {"energy_eV": 3000, "distance_Å": {"r²SCAN": 0.26, "LDA": 0.2597, "PBE0": 0.26, "ωB97M-V": 0.26, "Hartree–Fock": 0.2605, "MP2": 0.2601, "CCSD(T)": 0.2602, "ZBL": 0.2606, "Kr–C": 0.2576, "Molière": 0.2564}, "formulas'_errors_in_%_of_r²SCAN's_distance": {"ZBL": 0.2, "Kr–C": -0.9, "Molière": -1.4}, "of_the_methods_but_Hartree–Fock": {"spread_in_%_of_r²SCAN's_distance": 0.2, "against_ZBL": "all stop the atoms closer together"}}]}, "momentum_transfer_cross_section": {"about": "The classical scattering integral of 1 − cos θ over the impact area, at that energy in the centre-of-mass frame, by our own quadrature. A calculated curve counts only where it's positive, so the pair's attraction is left out. The nuclear stopping is the energy that the moving atom loses to one at rest, integrated over the impact area, and so is that area times half its loss in a head-on collision. It's for the elements' mean masses, and leaves out electronic stopping.", "values": [{"energy_eV": 100, "area_Å²": {"r²SCAN": 3.1, "LDA": 3.05, "PBE0": 3.1, "ωB97M-V": 3.11, "Hartree–Fock": 3.18, "MP2": 3.11, "CCSD(T)": 3.13, "ZBL": 2.85, "Kr–C": 2.8, "Molière": 3.29}, "formulas'_errors_in_%_of_r²SCAN's_area": {"ZBL": -8.1, "Kr–C": -9.8, "Molière": 6.1}, "nuclear_stopping": {"B on Cs": {"energy_in_the_laboratory_eV": 108, "eV_Å²": {"r²SCAN": 46.7, "ZBL": 42.9}}, "Cs on B": {"energy_in_the_laboratory_eV": 1329, "eV_Å²": {"r²SCAN": 574.0, "ZBL": 528.0}}}}, {"energy_eV": 300, "area_Å²": {"r²SCAN": 1.65, "LDA": 1.63, "PBE0": 1.65, "ωB97M-V": 1.65, "Hartree–Fock": 1.68, "MP2": 1.66, "CCSD(T)": 1.66, "ZBL": 1.54, "Kr–C": 1.52, "Molière": 1.8}, "formulas'_errors_in_%_of_r²SCAN's_area": {"ZBL": -6.6, "Kr–C": -7.9, "Molière": 9.1}, "nuclear_stopping": {"B on Cs": {"energy_in_the_laboratory_eV": 324, "eV_Å²": {"r²SCAN": 74.4, "ZBL": 69.5}}, "Cs on B": {"energy_in_the_laboratory_eV": 3988, "eV_Å²": {"r²SCAN": 914.0, "ZBL": 854.0}}}}, {"energy_eV": 1000, "area_Å²": {"r²SCAN": 0.74, "LDA": 0.735, "PBE0": 0.74, "ωB97M-V": 0.741, "Hartree–Fock": 0.747, "MP2": 0.742, "CCSD(T)": 0.742, "ZBL": 0.703, "Kr–C": 0.696, "Molière": 0.784}, "formulas'_errors_in_%_of_r²SCAN's_area": {"ZBL": -5.0, "Kr–C": -5.9, "Molière": 6.0}, "nuclear_stopping": {"B on Cs": {"energy_in_the_laboratory_eV": 1081, "eV_Å²": {"r²SCAN": 111.0, "ZBL": 106.0}}, "Cs on B": {"energy_in_the_laboratory_eV": 13295, "eV_Å²": {"r²SCAN": 1370.0, "ZBL": 1300.0}}}}, {"energy_eV": 3000, "area_Å²": {"r²SCAN": 0.308, "LDA": 0.307, "PBE0": 0.308, "ωB97M-V": 0.308, "Hartree–Fock": 0.31, "MP2": 0.309, "CCSD(T)": 0.309, "ZBL": 0.305, "Kr–C": 0.301, "Molière": 0.312}, "formulas'_errors_in_%_of_r²SCAN's_area": {"ZBL": -0.9, "Kr–C": -2.4, "Molière": 1.1}, "nuclear_stopping": {"B on Cs": {"energy_in_the_laboratory_eV": 3244, "eV_Å²": {"r²SCAN": 139.0, "ZBL": 138.0}}, "Cs on B": {"energy_in_the_laboratory_eV": 39884, "eV_Å²": {"r²SCAN": 1710.0, "ZBL": 1690.0}}}}]}, "electronic_states": {"about": "In r²SCAN. The screening is the energy as a share of the bare nuclei's repulsion. The spin is the excess of electrons with one spin over those with the other, or 2S. Where S² is well over S(S + 1), the determinant mixes several spin states, and its spin needn't be the true ground state's. Other methods' spins are given where their lowest configuration's differs. A dipole is positive if the second atom's end is. The next configuration's energy is over the lowest's, and is given only where one that was run lies within 1 eV. It has to differ in its numbers of σ, π, δ or φ electrons, or of doubly filled orbitals.", "values": [{"distance_Å": 0.15, "screening": 0.342, "electrons": "24 σ, 28 π, 8 δ", "spin": 0, "S²": 0.0, "highest_filled_level_eV": -0.91, "dipole_D": -4.31, "spin_in_other_methods": {"PBE0": 2, "ωB97M-V": 2, "Hartree–Fock": 2, "CCSD(T)": 2}, "next_configuration_eV": 0.07, "starts_tried": 15}, {"distance_Å": 0.2, "screening": 0.266, "electrons": "24 σ, 28 π, 8 δ", "spin": 0, "S²": 0.0, "highest_filled_level_eV": -2.31, "dipole_D": -3.28, "starts_tried": 10}, {"distance_Å": 0.25, "screening": 0.207, "electrons": "24 σ, 28 π, 8 δ", "spin": 0, "S²": 0.0, "highest_filled_level_eV": -2.99, "dipole_D": -3.22, "starts_tried": 10}, {"distance_Å": 0.3, "screening": 0.164, "electrons": "24 σ, 28 π, 8 δ", "spin": 0, "S²": 0.0, "highest_filled_level_eV": -2.38, "dipole_D": -3.73, "spin_in_other_methods": {"Hartree–Fock": 2}, "starts_tried": 10}, {"distance_Å": 0.35, "screening": 0.133, "electrons": "25 σ, 27 π, 8 δ", "spin": 2, "S²": 2.0, "highest_filled_level_eV": -2.86, "dipole_D": 2.57, "spin_in_other_methods": {"LDA": 0, "MP2": 0}, "next_configuration_eV": 0.36, "starts_tried": 16}, {"distance_Å": 0.4, "screening": 0.111, "electrons": "25 σ, 27 π, 8 δ", "spin": 2, "S²": 2.01, "highest_filled_level_eV": -2.2, "dipole_D": 2.3, "starts_tried": 17}, {"distance_Å": 0.45, "screening": 0.0931, "electrons": "25 σ, 27 π, 8 δ", "spin": 2, "S²": 2.02, "highest_filled_level_eV": -0.9, "dipole_D": 2.78, "next_configuration_eV": 0.02, "starts_tried": 17}, {"distance_Å": 0.5, "screening": 0.0781, "electrons": "26 σ, 26 π, 8 δ", "spin": 2, "S²": 2.3, "highest_filled_level_eV": -2.89, "dipole_D": 3.68, "next_configuration_eV": 0.29, "starts_tried": 20}, {"distance_Å": 0.6, "screening": 0.055, "electrons": "25 σ, 27 π, 8 δ", "spin": 2, "S²": 2.02, "highest_filled_level_eV": -2.43, "dipole_D": 0.51, "spin_in_other_methods": {"LDA": 0, "Hartree–Fock": 4, "MP2": 0, "CCSD(T)": 0}, "next_configuration_eV": 0.09, "starts_tried": 16}, {"distance_Å": 0.7, "screening": 0.0396, "electrons": "24 σ, 28 π, 8 δ", "spin": 0, "S²": 0.0, "highest_filled_level_eV": -2.51, "dipole_D": -1.99, "spin_in_other_methods": {"Hartree–Fock": 2}, "next_configuration_eV": 0.33, "starts_tried": 15}, {"distance_Å": 0.8, "screening": 0.0295, "electrons": "25 σ, 27 π, 8 δ", "spin": 2, "S²": 2.01, "highest_filled_level_eV": -3.11, "dipole_D": -0.19, "spin_in_other_methods": {"ωB97M-V": 0}, "next_configuration_eV": 0.28, "starts_tried": 17}, {"distance_Å": 0.9, "screening": 0.0224, "electrons": "25 σ, 27 π, 8 δ", "spin": 2, "S²": 2.01, "highest_filled_level_eV": -3.02, "dipole_D": 0.39, "next_configuration_eV": 0.52, "starts_tried": 18}, {"distance_Å": 1.0, "screening": 0.017, "electrons": "26 σ, 26 π, 8 δ", "spin": 2, "S²": 2.02, "highest_filled_level_eV": -3.45, "dipole_D": 4.01, "next_configuration_eV": 0.05, "starts_tried": 15}, {"distance_Å": 1.1, "screening": 0.0126, "electrons": "26 σ, 26 π, 8 δ", "spin": 2, "S²": 2.02, "highest_filled_level_eV": -3.58, "dipole_D": 4.98, "next_configuration_eV": 0.35, "starts_tried": 14}, {"distance_Å": 1.2, "screening": 0.00914, "electrons": "26 σ, 26 π, 8 δ", "spin": 2, "S²": 2.03, "highest_filled_level_eV": -3.58, "dipole_D": 5.7, "next_configuration_eV": 0.46, "starts_tried": 15}, {"distance_Å": 1.3, "screening": 0.00657, "electrons": "26 σ, 26 π, 8 δ", "spin": 2, "S²": 2.03, "highest_filled_level_eV": -3.52, "dipole_D": 6.25, "next_configuration_eV": 0.52, "starts_tried": 15}, {"distance_Å": 1.4, "screening": 0.00469, "electrons": "26 σ, 26 π, 8 δ", "spin": 2, "S²": 2.03, "highest_filled_level_eV": -3.49, "dipole_D": 6.64, "next_configuration_eV": 0.6, "starts_tried": 15}, {"distance_Å": 1.5, "screening": 0.00332, "electrons": "26 σ, 26 π, 8 δ", "spin": 2, "S²": 2.03, "highest_filled_level_eV": -3.52, "dipole_D": 6.82, "next_configuration_eV": 0.78, "starts_tried": 15}, {"distance_Å": 1.6, "screening": 0.00231, "electrons": "26 σ, 26 π, 8 δ", "spin": 2, "S²": 2.03, "highest_filled_level_eV": -3.66, "dipole_D": 6.8, "starts_tried": 15}, {"distance_Å": 1.8, "screening": 0.000979, "electrons": "26 σ, 26 π, 8 δ", "spin": 2, "S²": 2.03, "highest_filled_level_eV": -3.77, "dipole_D": 6.6, "starts_tried": 14}, {"distance_Å": 2.0, "screening": 0.000177, "electrons": "26 σ, 26 π, 8 δ", "spin": 2, "S²": 2.03, "highest_filled_level_eV": -3.41, "dipole_D": 6.6, "starts_tried": 13}, {"distance_Å": 2.2, "screening": -0.000329, "electrons": "26 σ, 26 π, 8 δ", "spin": 2, "S²": 2.02, "highest_filled_level_eV": -3.12, "dipole_D": 6.9, "starts_tried": 12}, {"distance_Å": 2.4, "screening": -0.000645, "electrons": "26 σ, 26 π, 8 δ", "spin": 2, "S²": 2.01, "highest_filled_level_eV": -2.88, "dipole_D": 7.45, "next_configuration_eV": 0.72, "starts_tried": 12}]}, "convergence_with_the_basis": [{"distance_Å": 0.25, "r²SCAN_eV": {"double_zeta": 3282.8, "triple_zeta": 3273.6, "quadruple_zeta": 3272.2}, "triple_over_quadruple_in_%": 0.0}, {"distance_Å": 0.6, "r²SCAN_eV": {"double_zeta": 367.8, "triple_zeta": 363.3, "quadruple_zeta": 362.9}, "triple_over_quadruple_in_%": 0.1}, {"distance_Å": 1.2, "r²SCAN_eV": {"double_zeta": 30.68, "triple_zeta": 30.17, "quadruple_zeta": 30.08}, "triple_over_quadruple_in_%": 0.3}, {"distance_Å": 1.8, "r²SCAN_eV": {"double_zeta": 2.264, "triple_zeta": 2.155, "quadruple_zeta": 2.141}, "triple_over_quadruple_in_%": 0.6}], "against_VASP": {"about": "How close VASP's PAW files can come. These are other runs than those above: r²SCAN without spin and with Fermi smearing of 0.3 eV, for the pair and its atoms, so that both codes treat spin and occupations alike. The values are free energies. VASP had its PBE-made files, a cubic box of 11 Å and the stated cutoff. Its error is against PySCF with all electrons, and includes those of its frozen cores, its overlapping spheres, its cutoff and its box, and that of PySCF's basis. The box's reached 3.5% in tests with Cs, at 3 eV. VASP's error is given as a percentage only where the all-electron repulsion is over 3 eV. A null is a run that didn't converge or finish, as VASP's may not where its spheres overlap far.", "values": [{"distance_Å": 0.7, "all_electrons_eV": 224.1, "VASP_eV": {"B and Cs_sv at 400 eV": 205.0, "B_h_GW and Cs_sv_GW at 900 eV": 188.9}, "error_in_%": {"B and Cs_sv at 400 eV": -8.5, "B_h_GW and Cs_sv_GW at 900 eV": -15.7}}, {"distance_Å": 0.8, "all_electrons_eV": 146.3, "VASP_eV": {"B and Cs_sv at 400 eV": 146.1, "B_h_GW and Cs_sv_GW at 900 eV": 139.8}, "error_in_%": {"B and Cs_sv at 400 eV": -0.1, "B_h_GW and Cs_sv_GW at 900 eV": -4.4}}, {"distance_Å": 0.9, "all_electrons_eV": 99.11, "VASP_eV": {"B and Cs_sv at 400 eV": 102.8, "B_h_GW and Cs_sv_GW at 900 eV": 100.6}, "error_in_%": {"B and Cs_sv at 400 eV": 3.7, "B_h_GW and Cs_sv_GW at 900 eV": 1.5}}, {"distance_Å": 1.0, "all_electrons_eV": 67.56, "VASP_eV": {"B and Cs_sv at 400 eV": 71.23, "B_h_GW and Cs_sv_GW at 900 eV": 69.69}, "error_in_%": {"B and Cs_sv at 400 eV": 5.4, "B_h_GW and Cs_sv_GW at 900 eV": 3.2}}, {"distance_Å": 1.1, "all_electrons_eV": 45.67, "VASP_eV": {"B and Cs_sv at 400 eV": 48.74, "B_h_GW and Cs_sv_GW at 900 eV": 47.5}, "error_in_%": {"B and Cs_sv at 400 eV": 6.7, "B_h_GW and Cs_sv_GW at 900 eV": 4.0}}, {"distance_Å": 1.2, "all_electrons_eV": 30.64, "VASP_eV": {"B and Cs_sv at 400 eV": 33.03, "B_h_GW and Cs_sv_GW at 900 eV": 32.24}, "error_in_%": {"B and Cs_sv at 400 eV": 7.8, "B_h_GW and Cs_sv_GW at 900 eV": 5.2}}, {"distance_Å": 1.3, "all_electrons_eV": 20.52, "VASP_eV": {"B and Cs_sv at 400 eV": 22.27, "B_h_GW and Cs_sv_GW at 900 eV": 21.74}, "error_in_%": {"B and Cs_sv at 400 eV": 8.5, "B_h_GW and Cs_sv_GW at 900 eV": 5.9}}, {"distance_Å": 1.4, "all_electrons_eV": 13.8, "VASP_eV": {"B and Cs_sv at 400 eV": 15.02, "B_h_GW and Cs_sv_GW at 900 eV": 14.55}, "error_in_%": {"B and Cs_sv at 400 eV": 8.9, "B_h_GW and Cs_sv_GW at 900 eV": 5.4}}, {"distance_Å": 1.5, "all_electrons_eV": 9.329, "VASP_eV": {"B and Cs_sv at 400 eV": 10.18, "B_h_GW and Cs_sv_GW at 900 eV": 9.731}, "error_in_%": {"B and Cs_sv at 400 eV": 9.1, "B_h_GW and Cs_sv_GW at 900 eV": 4.3}}, {"distance_Å": 1.6, "all_electrons_eV": 6.306, "VASP_eV": {"B and Cs_sv at 400 eV": 6.905, "B_h_GW and Cs_sv_GW at 900 eV": 6.525}, "error_in_%": {"B and Cs_sv at 400 eV": 9.5, "B_h_GW and Cs_sv_GW at 900 eV": 3.5}}, {"distance_Å": 1.8, "all_electrons_eV": 2.729, "VASP_eV": {"B and Cs_sv at 400 eV": 3.077, "B_h_GW and Cs_sv_GW at 900 eV": 2.84}}]}, "notes_on_the_results": {"doubts": ["At 0.15, 0.45 Å the outermost electron's level is bound by under 1 eV, if at all, so the basis may hold it too tightly."]}, "run_times": ["a free atom's levels in PySCF, in r²SCAN and then Hartree–Fock, to choose its frozen core, 2 runs (1 atoms): 2 to 6 s each on 16 vCPUs (AMD EPYC).", "all-electron runs of a free atom in PySCF: a search of its configurations in r²SCAN, and then LDA, PBE0, ωB97M-V, Hartree–Fock, MP2 and CCSD(T), 2 runs (1 atoms): 6 to 73 s each on 16 vCPUs (AMD EPYC).", "all-electron runs of the pair at each distance in PySCF: a search of its configurations in r²SCAN, and then LDA, PBE0, ωB97M-V, Hartree–Fock, MP2 and CCSD(T) (2 atoms): 2,002 s on 32 vCPUs (Intel Xeon).", "a search of the pair's configurations, in all-electron Hartree–Fock in PySCF (2 atoms): 782 s on 16 vCPUs (AMD EPYC).", "all-electron r²SCAN single points without spin in PySCF, of the pair and its atoms (2 atoms): 56 s on 16 vCPUs (AMD EPYC)."]}